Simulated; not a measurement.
{"formula": "(HBr)(HI)", "space_group": "Cm", "property": "effective masses", "method": {"name": "r²SCAN+rVV10 without spin–orbit coupling or phonons, as the bare bands' conductivity masses, averaged over each edge's carriers at 300 K", "program": "The DFT code and BoltzTraP2 26.3.1", "known_error": "We have no test on crystals of molecules, whose masses depend strongly on the functional, and whose real carriers often hop as small polarons."}, "notes": ["A carrier's mass is the harmonic mean over directions.", "The distance to the next band is the least at one k-point, among the states within 0.1 eV of the edge.", "Spin–orbit coupling on its heavy atoms can change the masses markedly.", "Coordinates of k are in the reciprocal axes of the conventional cell.", "The remaining notes are on the crystal's structure and ground state.", "In a crystal of molecules, the gap in r²SCAN+rVV10 was typically 35 to 45% narrower than by G₀W₀ in our tests.", "With spin–orbit coupling a gap in r²SCAN+rVV10 is usually too narrow, so it needn't be nearer the real one than the gap without."], "structure": {"cell": {"a": 5.562, "b": 6.446, "c": 5.575, "beta": 89.57}, "sites": [["H", "2a", 0, 0, 0], ["H", "2a", 0.1268, 0, 0.4859], ["I", "2a", 0.3371, 0, 0.6899], ["Br", "2a", 0.8079, 0, 0.1787]], "relaxed_in": "r²SCAN+rVV10", "starting_structure": "a calculated one from the Alexandria database"}, "values": {"electron_mass_mₑ": 0.59, "electron_masses_by_direction_mₑ": {"at 2° from [101]": 0.28, "at 2° from [10−1]": 1.1, "along b": 2.0}, "electron_density_of_states_mass_mₑ": 0.81, "effective_density_of_conduction_states_at_300_K_per_cm3": 1.8e+19, "conduction_bottom_at": "zone-boundary point k = (0, 1, 0)", "distance_to_the_next_conduction_band_eV": 0.63, "hole_mass_mₑ": 1.2, "hole_masses_by_direction_mₑ": {"along b": 0.64, "along a": 1.3, "along c": 10}, "hole_density_of_states_mass_mₑ": 1.8, "effective_density_of_valence_states_at_300_K_per_cm3": 6e+19, "valence_top_at": "Γ", "distance_to_the_next_valence_band_eV": 0.41}, "ground_state": {"method": "r²SCAN+rVV10", "program": "dft", "energy_above_hull_meV_per_atom": 11, "magnetic_order": "none"}, "run_times": {"this_property": ["r²SCAN+rVV10 single point with band energies, 5 runs (4 atoms, 96 k-points): from 10 s (bands at 150 k-points) to 23 s (bands at 320 k-points) on 4 vCPUs (Intel Xeon), summing to 77 s.", "BoltzTraP2, band interpolation and Boltzmann transport (4 atoms, 3 bands, 675 irreducible k-points): 13 s on 4 vCPUs (AMD EPYC).", "Together these used 6.0 vCPU-minutes."]}}